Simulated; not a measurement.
{"material": "amorphous B₀.₇Ca₀.₃O₁.₃₅ on 4H-SiC", "family": "amorphous insulators on GaN and silicon carbide", "design": {"channel": "4H-SiC", "host": "B", "guest": "Ca", "share": 0.3, "nitrogen": 0}, "what": "one cell of amorphous B₀.₇Ca₀.₃O₁.₃₅", "formula": "Ca16B38O73", "method": "Quenched from the melt with the learned potential PET-MAD, which also gave the vibrations, and relaxed with its cell in r²SCAN (our DFT code). The gap with vibrations is from one snapshot, so its difference from the gap at rest is noisy. A gap is at Γ. It passes over one filled level for every 20 anions, and up to as many empty ones that are spread over fewer than ten atoms. The optical permittivity is from r²SCAN in VASP.", "check_against_measurements": {"summary": "Barriers for holes were compared with 18 photoemission values from three groups, mostly of simple oxides on GaN. A change of insulator within one group's values was 0.63 eV off, against 1.03 eV for predicting no change, but among the metal oxides alone it was hardly better than predicting no change. Barriers for electrons failed the same check (1.6 eV off, no better than no change), and oxynitrides, the interface's own dipole and the other properties are unchecked.", "properties": {"barrier for holes": {"bar": "missed, with an error in a change of 0.63 eV, where 0.5 was allowed and predicting no change gives 1.03", "least_change_taken_as_resolved": "0.65 eV"}}, "failed": {"barrier for electrons": "an error in a change of 1.63 eV, against a bar of 0.50 and 1.60 for predicting no change"}}, "known_limit": "Against 12 measured cases on GaN and SiC, ten of this method's conduction edges were within about 0.8 eV, as often high as low. MgO's was about 3 eV too low, and that of an oxide of Al and Ti 1.5 eV too high. So a change in the barrier for electrons between insulators was no better than predicting none.", "caveats": ["By our own rule, a cell is partly crystallised if its cations' strongest Bragg peak is over half a perfect crystal's. Glassy ones have 0.15 to 0.4 of it, and some lie between.", "The hybrid's gaps of these glasses can miss those of real films by about 2 eV either way. Silica's is 9.9 eV against a measured 8.9 (Afanas'ev and Stesmans, 2000), and MgO's barriers on GaN are 2.3 eV for holes and 0.1 for electrons, against a measured 1.2 and 2.8 (Supardan and colleagues, 2019)."], "quench_ps": 14.7, "partly_crystallised": false, "density_g_cm3": 2.044, "optical_permittivity_zz": 2.275, "gap_ev": {"r2scan": 4.925, "hse06": 6.011, "dielectric_dependent_pbe0": 8.595, "dielectric_dependent_pbe0_with_vibrations": 8.035}, "cations": {"B": {"anions_around": 2.895, "median_bond_angstrom": 1.384}, "Ca": {"anions_around": 6.25, "median_bond_angstrom": 2.389}}, "largest_force_left_ev_angstrom": 0.294, "structure_from_learned_potential": {"lattice_angstrom": [[12.357, 0.0, 0.0], [0.0, 12.357, 0.0], [0.0, 0.0, 12.357]], "sites_fractional": [["O", 0.8445, 0.0319, 0.5602], ["O", 0.7982, 0.1822, 0.176], ["B", 0.7512, 0.9872, 0.5187], ["O", 0.6756, 0.174, 0.637], ["O", 0.117, 0.449, 0.32], ["B", 0.9025, 0.4846, 0.8687], ["O", 0.5548, 0.2552, 0.4765], ["O", 0.6519, 0.9926, 0.5668], ["O", 0.8341, 0.7511, 0.7675], ["B", 0.7782, 0.1887, 0.6663], ["O", 0.265, 0.8738, 0.1341], ["B", 0.5723, 0.1107, 0.827], ["O", 0.1145, 0.0987, 0.9786], ["B", 0.0482, 0.5255, 0.3749], ["O", 0.408, 0.1502, 0.4249], ["B", 0.9056, 0.3028, 0.936], ["O", 0.9505, 0.7959, 0.6142], ["B", 0.1619, 0.3552, 0.3636], ["B", 0.8873, 0.8242, 0.6954], ["O", 0.9554, 0.6963, 0.9048], ["B", 0.5903, 0.4133, 0.139], ["B", 0.3435, 0.7437, 0.7564], ["B", 0.0799, 0.9886, 0.6421], ["B", 0.6153, 0.0734, 0.6391], ["O", 0.5413, 0.4385, 0.2253], ["O", 0.4922, 0.5761, 0.696], ["B", 0.5748, 0.7251, 0.0127], ["Ca", 0.1054, 0.939, 0.1999], ["O", 0.5052, 0.1921, 0.7818], ["Ca", 0.4419, 0.3216, 0.3407], ["B", 0.3058, 0.4662, 0.4483], ["O", 0.2962, 0.5133, 0.5452], ["O", 0.257, 0.4551, 0.084], ["O", 0.5744, 0.6323, 0.4218], ["O", 0.8503, 0.5633, 0.8108], ["O", 0.9709, 0.1617, 0.0927], ["O", 0.1784, 0.7606, 0.2622], ["O", 0.0052, 0.9264, 0.3645], ["B", 0.4845, 0.1686, 0.4953], ["B", 0.8681, 0.2106, 0.1017], ["O", 0.5243, 0.9606, 0.2088], ["Ca", 0.2267, 0.3841, 0.647], ["Ca", 0.3012, 0.5984, 0.9727], ["O", 0.0056, 0.6017, 0.314], ["B", 0.0474, 0.9932, 0.4375], ["B", 0.6692, 0.2508, 0.4621], ["O", 0.604, 0.0324, 0.7515], ["O", 0.7559, 0.9749, 0.2394], ["O", 0.0452, 0.3887, 0.6306], ["O", 0.1123, 0.6352, 0.0048], ["O", 0.3801, 0.3011, 0.0324], ["O", 0.8839, 0.4318, 0.5277], ["O", 0.4668, 0.4766, 0.8716], ["B", 0.4365, 0.1616, 0.6936], ["Ca", 0.2101, 0.0236, 0.8536], ["O", 0.3202, 0.7206, 0.3872], ["O", 0.4613, 0.7938, 0.2872], ["O", 0.7719, 0.6818, 0.4378], ["O", 0.8781, 0.3764, 0.8554], ["Ca", 0.1363, 0.5792, 0.1773], ["O", 0.62, 0.7902, 0.9484], ["Ca", 0.1408, 0.7812, 0.6179], ["O", 0.6004, 0.1174, 0.9301], ["B", 0.674, 0.6589, 0.4286], ["B", 0.4002, 0.2449, 0.1316], ["Ca", 0.8567, 0.0959, 0.3314], ["O", 0.7702, 0.9328, 0.4234], ["Ca", 0.7174, 0.9133, 0.8519], ["Ca", 0.4257, 0.6379, 0.5344], ["O", 0.0461, 0.1065, 0.4161], ["B", 0.282, 0.1806, 0.706], ["O", 0.1348, 0.7328, 0.448], ["O", 0.9989, 0.0596, 0.6711], ["O", 0.3314, 0.7532, 0.6552], ["O", 0.8366, 0.2775, 0.6298], ["O", 0.718, 0.3482, 0.4936], ["O", 0.4978, 0.1137, 0.6016], ["O", 0.531, 0.6587, 0.0766], ["Ca", 0.9986, 0.2386, 0.7254], ["O", 0.8435, 0.2901, 0.0236], ["B", 0.1233, 0.1486, 0.3438], ["B", 0.4807, 0.5275, 0.7837], ["B", 0.8835, 0.0314, 0.6708], ["B", 0.8708, 0.9423, 0.0608], ["O", 0.2307, 0.4995, 0.8022], ["O", 0.1415, 0.9391, 0.7164], ["O", 0.7183, 0.1725, 0.4106], ["B", 0.3773, 0.8177, 0.3589], ["B", 0.3068, 0.3651, 0.1001], ["O", 0.1805, 0.2045, 0.7267], ["B", 0.0317, 0.162, 0.9982], ["O", 0.0456, 0.5159, 0.4863], ["O", 0.3196, 0.2999, 0.195], ["B", 0.2067, 0.7385, 0.3706], ["O", 0.3761, 0.4933, 0.3702], ["O", 0.301, 0.6757, 0.1426], ["O", 0.9551, 0.9078, 0.104], ["B", 0.5427, 0.8719, 0.2658], ["Ca", 0.9449, 0.7492, 0.4264], ["O", 0.3439, 0.0912, 0.736], ["B", 0.7197, 0.918, 0.3224], ["O", 0.8578, 0.9295, 0.7254], ["O", 0.6372, 0.8438, 0.3177], ["Ca", 0.5324, 0.3082, 0.9245], ["O", 0.3612, 0.2488, 0.6593], ["O", 0.1044, 0.6437, 0.7351], ["Ca", 0.4547, 0.613, 0.2477], ["O", 0.1852, 0.0867, 0.2816], ["B", 0.2593, 0.7737, 0.1719], ["Ca", 0.6481, 0.0727, 0.1227], ["Ca", 0.3681, 0.0424, 0.2776], ["O", 0.9947, 0.238, 0.9169], ["B", 0.0212, 0.6173, 0.9518], ["O", 0.8339, 0.1213, 0.7354], ["O", 0.7896, 0.9766, 0.0077], ["B", 0.9925, 0.4432, 0.5528], ["B", 0.811, 0.3534, 0.5494], ["O", 0.0953, 0.9605, 0.5341], ["O", 0.4739, 0.1793, 0.1668], ["O", 0.1165, 0.2607, 0.3374], ["B", 0.1658, 0.5715, 0.7694], ["O", 0.6321, 0.3838, 0.0521], ["O", 0.9832, 0.5096, 0.9399], ["O", 0.347, 0.7357, 0.8573], ["O", 0.2484, 0.3634, 0.4342], ["O", 0.3499, 0.9119, 0.3952], ["B", 0.8812, 0.6702, 0.8267]]}, "structure_after_r2scan": {"lattice_angstrom": [[12.45, 0.372, 0.524], [0.372, 12.202, 0.255], [0.524, 0.255, 11.909]], "sites_fractional": [["O", 0.8494, 0.0407, 0.5735], ["O", 0.7703, 0.188, 0.1897], ["B", 0.7617, 0.9908, 0.5414], ["O", 0.6648, 0.1701, 0.6875], ["O", 0.1471, 0.4815, 0.315], ["B", 0.9274, 0.4922, 0.8959], ["O", 0.5507, 0.257, 0.5125], ["O", 0.6606, 0.9976, 0.591], ["O", 0.8423, 0.7233, 0.7262], ["B", 0.7697, 0.1769, 0.7034], ["O", 0.2459, 0.8582, 0.0532], ["B", 0.5621, 0.0667, 0.8726], ["O", 0.094, 0.0436, 0.0141], ["B", 0.0481, 0.5338, 0.368], ["O", 0.4121, 0.1529, 0.4647], ["B", 0.9362, 0.3006, 0.9717], ["O", 0.9463, 0.8029, 0.5689], ["B", 0.1818, 0.3807, 0.3621], ["B", 0.8907, 0.8124, 0.6675], ["O", 0.9504, 0.7147, 0.8813], ["B", 0.5943, 0.3875, 0.0877], ["B", 0.3198, 0.7727, 0.7035], ["B", 0.0877, 0.9825, 0.644], ["B", 0.6128, 0.0647, 0.6758], ["O", 0.5539, 0.4153, 0.1844], ["O", 0.5187, 0.6089, 0.6456], ["B", 0.6377, 0.6986, 0.0044], ["Ca", 0.1266, 0.95, 0.1902], ["O", 0.4787, 0.1436, 0.8457], ["Ca", 0.4727, 0.3174, 0.3423], ["B", 0.3262, 0.4743, 0.4454], ["O", 0.3045, 0.5231, 0.5427], ["O", 0.2408, 0.4645, 0.0492], ["O", 0.5828, 0.6456, 0.3362], ["O", 0.8656, 0.5555, 0.828], ["O", 0.9531, 0.1366, 0.1312], ["O", 0.1798, 0.7347, 0.1986], ["O", 0.0116, 0.9598, 0.3614], ["B", 0.4839, 0.1693, 0.5357], ["B", 0.8603, 0.2117, 0.1324], ["O", 0.5098, 0.9785, 0.264], ["Ca", 0.2229, 0.374, 0.6364], ["Ca", 0.2937, 0.6075, 0.9232], ["O", 0.99, 0.597, 0.301], ["B", 0.0518, 0.0186, 0.4373], ["B", 0.6664, 0.2513, 0.4935], ["O", 0.601, 0.0032, 0.7818], ["O", 0.7402, 0.9641, 0.2648], ["O", 0.0405, 0.3817, 0.6355], ["O", 0.1159, 0.6753, 0.9718], ["O", 0.3818, 0.3102, 0.028], ["O", 0.8767, 0.4205, 0.5418], ["O", 0.4534, 0.507, 0.8245], ["B", 0.4218, 0.1372, 0.7461], ["Ca", 0.2062, 0.9351, 0.8849], ["O", 0.3146, 0.7187, 0.3313], ["O", 0.4386, 0.8341, 0.3849], ["O", 0.7708, 0.7103, 0.3394], ["O", 0.9328, 0.3797, 0.887], ["Ca", 0.0991, 0.5722, 0.142], ["O", 0.6854, 0.774, 0.9497], ["Ca", 0.1285, 0.7775, 0.5709], ["O", 0.6074, 0.0588, 0.9688], ["B", 0.6777, 0.6788, 0.3385], ["B", 0.3953, 0.2682, 0.1399], ["Ca", 0.8554, 0.0861, 0.3341], ["O", 0.7839, 0.9288, 0.4468], ["Ca", 0.7492, 0.9333, 0.8835], ["Ca", 0.4386, 0.6527, 0.4836], ["O", 0.0432, 0.1346, 0.4247], ["B", 0.2706, 0.1733, 0.7409], ["O", 0.1259, 0.73, 0.3946], ["O", 0.0014, 0.0527, 0.6821], ["O", 0.3183, 0.7644, 0.599], ["O", 0.8259, 0.2688, 0.665], ["O", 0.7098, 0.3452, 0.5294], ["O", 0.4964, 0.1072, 0.6436], ["O", 0.59, 0.6236, 0.0604], ["Ca", 0.9939, 0.2305, 0.7421], ["O", 0.8759, 0.3107, 0.0701], ["B", 0.1192, 0.1817, 0.3469], ["B", 0.4877, 0.5582, 0.7339], ["B", 0.8911, 0.0213, 0.6833], ["B", 0.8842, 0.9096, 0.1131], ["O", 0.217, 0.5003, 0.7835], ["O", 0.143, 0.9153, 0.7111], ["O", 0.7192, 0.1747, 0.4344], ["B", 0.3423, 0.8289, 0.3351], ["B", 0.301, 0.3839, 0.0866], ["O", 0.1714, 0.2075, 0.728], ["B", 0.0193, 0.1231, 0.0301], ["O", 0.034, 0.5095, 0.4817], ["O", 0.3167, 0.3406, 0.197], ["B", 0.2013, 0.7258, 0.3113], ["O", 0.409, 0.4952, 0.3679], ["O", 0.3391, 0.6779, 0.0844], ["O", 0.9533, 0.8627, 0.1734], ["B", 0.5224, 0.901, 0.344], ["Ca", 0.9362, 0.7761, 0.374], ["O", 0.3234, 0.0728, 0.7676], ["B", 0.7091, 0.921, 0.3651], ["O", 0.8721, 0.9101, 0.7264], ["O", 0.6129, 0.8769, 0.4], ["Ca", 0.4998, 0.3257, 0.8688], ["O", 0.3606, 0.2432, 0.7221], ["O", 0.0884, 0.6412, 0.7005], ["Ca", 0.4634, 0.5987, 0.2042], ["O", 0.182, 0.1236, 0.2726], ["B", 0.2628, 0.7603, 0.1051], ["Ca", 0.6386, 0.0685, 0.1507], ["Ca", 0.3526, 0.0725, 0.3133], ["O", 0.9975, 0.2056, 0.9448], ["B", 0.023, 0.6486, 0.9381], ["O", 0.8273, 0.0986, 0.7653], ["O", 0.8252, 0.9586, 0.0433], ["B", 0.9846, 0.4351, 0.557], ["B", 0.8044, 0.3461, 0.577], ["O", 0.1074, 0.9728, 0.5265], ["O", 0.4596, 0.196, 0.1887], ["O", 0.1211, 0.2949, 0.3551], ["B", 0.1524, 0.5709, 0.7403], ["O", 0.6211, 0.3557, 0.9898], ["O", 0.994, 0.5375, 0.9656], ["O", 0.317, 0.7716, 0.8096], ["O", 0.2684, 0.3754, 0.4291], ["O", 0.2791, 0.9108, 0.2997], ["B", 0.8847, 0.6666, 0.8117]]}, "run_times": ["r²SCAN and HSE06 on the channel's crystal in our DFT code (8 atoms): 8 s on 16 vCPUs (Intel Xeon).", "melt, quench and vibrations of the glass with PET-MAD, 6 runs (127 atoms): 3,410 to 4,682 s each on 4 vCPUs (AMD EPYC).", "r²SCAN relaxation of the glass in our DFT code, 6 runs (127 atoms): 253 to 1,077 s each on 16 vCPUs (AMD EPYC, Intel Xeon).", "levels of the glass in our DFT code, once with HSE06 and twice with dielectric-dependent PBE0, 6 runs (127 atoms): 277 to 637 s each on 16 vCPUs (AMD EPYC, Intel Xeon).", "melt and quench of the insulator on the channel with PET-MAD, 10 runs (295 atoms): 788 to 1,996 s each on 16 vCPUs (AMD EPYC, Intel Xeon).", "r²SCAN relaxation of the stack in our DFT code, 10 runs (391 atoms): 202 to 588 s each on 16 vCPUs (AMD EPYC, Intel Xeon)."]}